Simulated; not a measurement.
{"formula": "GaGeMoO6", "space_group": "P4_2nm", "property": "piezoelectric response", "method": {"name": "r²SCAN+U (U = 2.7 eV on Mo), from the Berry phases and stresses of strained cells, the Born charges and the vibrations at Γ, at 0 K, with those charges from Berry phases, and with the electronic permittivity in HSE06, in its magnetic order", "program": "dft", "known_error": "In our tests of r²SCAN on three crystals like wurtzite, d₃₃ was 2 to 20% from the measured one, and a soft crystal's coefficients, or those whose electrons' and atoms' parts largely cancel, can be much further off; none of those tests was on a magnet."}, "notes": ["Perturbation theory here doesn't take r²SCAN with spin, so the electronic permittivity, on which k² and g rest in part, is HSE06's. In our tests HSE06's electronic permittivity was 5% below the measured one in MnO, and 7 to 25% below PBEsol+U's in four oxides.", "The coefficients are the independent ones of one domain, in Voigt's notation, with x along a and y in the plane of a and b. e is for a held strain, and d for a free crystal. Both change sign in the inverted crystal.", "The remaining notes are on the crystal's structure and ground state.", "The gap in r²SCAN+U may be too narrow, but a U on Mo or W can also open a gap in a crystal that is really a metal.", "r²SCAN+U can choose the wrong magnetic order, or give one to a crystal that really has none.", "A U can give moments to a compound with one d electron that really has none, as it does the metal SrVO₃, and VO₂, whose ions really pair."], "caution": "Some of these results are doubtful; see the notes after them.", "values": {"largest_longitudinal_e_C_per_m2": 0.41, "largest_longitudinal_d_pC_per_N": 1.2, "largest_shear_d_pC_per_N": 1.6, "size_of_hydrostatic_d_pC_per_N": 0.1, "largest_longitudinal_g_mV_m_per_N": 7.5, "largest_thickness_coupling_k2_percent": 0.2, "largest_shear_thickness_coupling_k2_percent": 0.2, "largest_clamped_film_e31f_C_per_m2": 0.3, "largest_harvesting_figure_GPa": 0.39, "e_C_per_m2": {"e15": 0.15, "e31": 0.08, "e33": -0.41}, "d_pC_per_N": {"d15": 1.1, "d31": 0.6, "d33": -1.2}, "elastic_constants_GPa": {"C11": 331, "C12": 198, "C13": 176, "C33": 485, "C44": 138, "C66": 229}}, "structure": {"cell": {"a": 4.493, "c": 9.019}, "sites": [["Ga", "2a", 0, 0, 0], ["Ge", "2a", 0, 0, 0.3344], ["Mo", "2a", 0, 0, 0.6669], ["O", "4c", 0.1924, 0.1924, 0.4959], ["O", "4c", 0.1955, 0.1955, 0.1739], ["O", "4c", 0.203, 0.203, 0.8348]], "relaxed_in": "r²SCAN+U (U = 2.7 eV on Mo)", "starting_structure": "a calculated one from the Alexandria database"}, "ground_state": {"method": "r²SCAN+U", "program": "dft", "energy_above_hull_meV_per_atom": 6, "magnetic_order": "antiferromagnetic"}, "notes_on_the_results": {"notes": ["The longitudinal e is largest in size along c, at −0.41 C/m². Of that, 0.00 comes from the electrons with the atoms held, and −0.41 from the atoms' shifts, to which the vibration at 409 cm⁻¹ (67% O and 23% Mo, by kinetic energy) gives −0.36.", "A plate's most nearly longitudinal thickness vibration has a coupling k² of up to 0.2%, with the plate's normal along c. Along it, the static permittivity with the cell held is 18.6, and the stiffness against stretching is 485 GPa. A shear thickness vibration's k² is up to 0.2%, with the normal along (x, y, z) = (0.53, 0.00, 0.85). Its motion is along (x, y, z) = (0.89, 0.00, −0.46), with an e of 0.21 C/m² in size and a stiffness at zero field of 119 GPa. The static permittivity along that normal is 21.1.", "In a film that its substrate holds in the plane, the transverse coefficient e₃₁,f, which is the charge on its faces for a stretch in the plane, is up to 0.30 C/m² in size, with the film's normal along (x, y, z) = (0.87, 0.00, 0.48). With that normal, e₃₁,f is −0.30 C/m² for a stretch along (x, y, z) = (−0.48, 0.00, 0.87), against −0.02 for one across that. Of the −0.30, −0.01 comes from the electrons with the atoms held, and −0.29 from the atoms' shifts, to which the vibration at 234 cm⁻¹ (59% Ga and 36% O, by kinetic energy) gives −0.14. The harvesting figure e₃₁,f²/ε is up to 0.39 GPa, with the normal along (x, y, z) = (0.87, 0.00, 0.50), where the film's relative permittivity is 25.4.", "In size, the largest longitudinal d is 1.2 pC/N, along c. The largest voltage coefficient g of a plate with electrodes on its faces, which is d over the free crystal's permittivity, both along its normal, is 7.5 mV m/N, along c. The largest shear coefficient of any cut is 1.6 pC/N in size, with the field along any direction 31° from c, and the shear in a plane that contains the field. The hydrostatic coefficient, which is the polarisation that an equal pressure on all sides gives, is 0.1 pC/N in size. For a field along the polar axis, in whichever sense gives the larger result, the least of the three principal strain coefficients is −0.6 pC/N. That is no further from zero than its error of 0.8 pC/N, so its sign isn't settled.", "For comparison, the crystal was relaxed again and calculated wholly in PBEsol, with a U of 4.38 eV on Mo. Its volume there is 0.4% larger. Its gap on the k-mesh is then 1.96 eV. That gives a largest longitudinal e of 0.36 C/m² and d of 1.2 pC/N. That relaxation, and any run in PBEsol with phonons or Berry phases, count in this record's times, but not in its values."]}, "run_times": {"this_property": ["r²SCAN+U finite-difference Γ-point phonons with their ground state (18 atoms, 72 k-points, spin-polarised): 4.3 min on 16 vCPUs (AMD EPYC).", "r²SCAN+U single point with Berry-phase polarisation, 24 runs (18 atoms, spin-polarised): from 10 s to 54 s (both of those: 196 k-points) on 16 vCPUs, summing to 8.7 min.", "r²SCAN+U single point with Berry-phase polarisation, 3 runs (18 atoms, 108 k-points, spin-polarised): 39 to 44 s each on 4 vCPUs (Intel Xeon), summing to 2.0 min.", "HSE06 single point (18 atoms, 32 k-points, spin-polarised): 65 s on 16 vCPUs (AMD EPYC).", "HSE06 DFPT permittivity and Born charges with their ground state (18 atoms, 32 k-points, spin-polarised): 4.6 min on 32 vCPUs (AMD EPYC).", "PBEsol+U single point, 5 runs (18 atoms, spin-polarised): from 10 s (75 k-points) to 30 s (196 k-points) on 4 vCPUs (AMD EPYC), summing to 80 s.", "PBEsol+U search for the lowest filling of the orbitals, 2 runs (18 atoms, 16 k-points, spin-polarised, light settings): 9 to 37 s each on 4 vCPUs (AMD EPYC).", "PBEsol+U relaxation (18 atoms, 75 k-points, spin-polarised, 6 steps): 16 s on 16 vCPUs (AMD EPYC).", "PBEsol+U single point with band energies, 3 runs (18 atoms, 196 k-points, spin-polarised): from 16 s (bands at 26 k-points) to 28 s (bands at 88 k-points) on 16 vCPUs (AMD EPYC), summing to 62 s.", "PBEsol+U DFPT Γ-point phonons, permittivity and Born charges with their ground state (18 atoms, 72 k-points, further k-points of its own for the field's response, spin-polarised): 3.4 min on 16 vCPUs (Intel Xeon).", "PBEsol+U single point with Berry-phase polarisation, 3 runs (18 atoms, 108 k-points, spin-polarised): 20 to 22 s each on 4 vCPUs (AMD EPYC), summing to 63 s.", "PBEsol+U single point with Berry-phase polarisation, 2 runs (18 atoms, 108 k-points, spin-polarised): 15 to 22 s each on 16 vCPUs.", "Together these used 8.0 vCPU-hours."]}}